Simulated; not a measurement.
{"material": "Li(110) on Pb-ended PbTiO₃(100) (tetragonal perovskite structure)", "family": "metal films on ceramics with which they would react", "design": {"metal": "Li(110)", "substrate": "PbTiO3(100):Pb"}, "interface": "Li(110) on Pb-ended PbTiO₃(100) (tetragonal perovskite structure)", "metal_structure": "bcc", "model": "A clean film on a clean face, at 0 K. It is strained to a common cell with at least six of its atoms to a layer, and never to a smaller one or a multiple of that, even where the two lattices match, so it usually meets the face at many different sites. The work of adhesion is the work to part them, or twice the metal's surface energy if that is less. The contact angle follows from it by the Young–Dupré equation.", "method": "r²SCAN+rVV10 with PAW at 450 eV, in the DFT code. The learned potential PET-MAD searched for the face's reconstruction and the film's placing, and DFT relaxed the lowest that it found, with the ceramic's lower half held and the film's outer layers rigid. There is no dipole correction. Each material's crystal and surface energy, and an insulator's band edges, were calculated once beforehand, and aren't among this design's timed runs.", "check_against_measurements": {"summary": "This method failed its check. On 45 pairs that would react, changes in the work of adhesion were 1.3 J/m² from those of liquid drops, mostly read at second hand, where 0.45 was allowed and predicting none gives 0.94. Under half of the large changes had the right sign. The drops' works were divided by 0.78, for temperature. A real drop lies on the products of its reaction, while this film lies on the unreacted crystal. The angle was not scored, and the height and any barrier are unchecked.", "properties": {}}, "warnings": ["This face's ending names its highest atoms, or an ionic crystal's highest cation, which needn't make up its whole outer plane.", "A barrier below about 1 eV may be no barrier at all, since r²SCAN's Fermi level stops near its own conduction edge, which lies up to 0.8 eV below HSE06's.", "There is no Hubbard U, and no spin unless the metal is a magnet, so electrons that pass to the oxide's cations are poorly described.", "There is no spin–orbit coupling, which weakens the bonds of metallic bismuth, and lowers the conduction edge of a compound of lead or bismuth."], "caution": "Some of these results are doubtful; see the notes after them.", "work_of_adhesion_J_per_m2": 0.99, "work_to_part_J_per_m2": 0.99, "work_to_part_before_sides_relax_J_per_m2": 1.21, "work_to_part_by_PET_MAD_J_per_m2": 0.85, "given_back_as_sides_relax_J_per_m2": {"film": 0.14, "ceramic": 0.09}, "contact_angle_degrees": 37, "metal_surface_energy_J_per_m2": 0.55, "ceramic_surface_energy_mean_of_both_faces_J_per_m2": 1.07, "first_layer_above_highest_ceramic_atom_angstrom": 2.41, "first_layer_to_nearest_ceramic_atom": {"Li–Ti": {"least_angstrom": 3.67, "mean_angstrom": 4.65, "film_atoms": 8, "film_atoms_near_the_least": 4, "near_means_within_angstrom": 0.35}, "Li–O": {"least_angstrom": 1.83, "mean_angstrom": 2.89, "film_atoms": 8, "film_atoms_near_the_least": 4, "near_means_within_angstrom": 0.35}, "Li–Pb": {"least_angstrom": 3.1, "mean_angstrom": 3.19, "film_atoms": 8, "film_atoms_near_the_least": 8, "near_means_within_angstrom": 0.35}}, "in_the_top_angstrom_of_a_cell_of_the_bare_face": "1 Pb and 1 O", "area_angstrom2": 65.3, "film_principal_strains": [0.0056, -0.0485], "angle_as_laid_between_film_shortest_in_plane_bond_and_face_shortest_repeat_degrees": 47.4, "k_mesh": [5, 2, 1], "electron_barrier_with_HSE06_edges_eV": 0.46, "ceramic_HSE06_gap_on_its_mesh_eV": 2.93, "barrier_range_over_the_middle_atoms_eV": 0.08, "barrier_definition": "The bulk's HSE06 conduction edge, lined up on the electrostatic potential at the slab's middle atoms, less the slab's r²SCAN+rVV10 Fermi level. The range is the span of those atoms' line-ups. That span is between single sites of a thin, relaxed slab, and isn't the mean's error. In 173 test designs the innermost atoms alone moved the mean by at most about 0.25 eV.", "bulk_HSE06_and_r2SCAN_edges_seconds_on_16_CPUs": 9, "crystals": ["PbTiO₃ is indexed in P4mm, with a = 3.874 Å, c = 4.215 Å, as DFT relaxed it. It started from the Crystallography Open Database's entry 2107521, which PET-MAD relaxed first."], "structure_relaxed_by_PET_MAD": {"cell_angstrom": [[3.874, 4.215, 0.0], [-7.749, 8.43, 0.0], [0.0, 0.0, 30.714]], "elements": ["Ti", "Ti", "Ti", "Ti", "O", "O", "O", "O", "O", "O", "O", "O", "Pb", "Pb", "Pb", "Pb", "O", "O", "O", "O", "Ti", "Ti", "Ti", "Ti", "O", "O", "O", "O", "O", "O", "O", "O", "Pb", "Pb", "Pb", "Pb", "O", "O", "O", "O", "Ti", "Ti", "Ti", "Ti", "O", "O", "O", "O", "O", "O", "O", "O", "Pb", "Pb", "Pb", "Pb", "O", "O", "O", "O", "Li", "Li", "Li", "Li", "Li", "Li", "Li", "Li", "Li", "Li", "Li", "Li", "Li", "Li", "Li", "Li", "Li", "Li", "Li", "Li", "Li", "Li", "Li", "Li", "Li", "Li", "Li", "Li", "Li", "Li", "Li", "Li"], "positions_angstrom": [[-1.937, 6.157, 5.698], [-1.937, 10.372, 5.698], [-5.812, 10.372, 5.698], [1.937, 6.157, 5.698], [-1.938, 7.908, 5.649], [-5.812, 7.908, 5.649], [1.937, 3.693, 5.649], [-1.938, 3.693, 5.649], [-3.875, 5.837, 5.5], [-3.875, 10.052, 5.5], [-0.0, 1.622, 5.5], [-0.0, 5.837, 5.5], [-0.0, 8.373, 7.38], [-3.874, 8.373, 7.38], [-3.874, 12.588, 7.38], [-0.0, 4.158, 7.38], [-1.938, 5.849, 7.504], [-1.938, 10.064, 7.504], [-5.812, 10.064, 7.504], [1.937, 5.849, 7.504], [-1.937, 6.181, 9.474], [-1.937, 10.396, 9.474], [-5.812, 10.396, 9.474], [1.937, 6.181, 9.474], [-1.937, 7.945, 9.474], [-5.812, 7.945, 9.474], [1.937, 3.73, 9.474], [-1.937, 3.73, 9.474], [-3.874, 5.821, 9.474], [-3.874, 10.036, 9.474], [0.0, 1.606, 9.474], [-0.0, 5.821, 9.474], [-3.877, 4.23, 11.312], [-3.874, 8.453, 11.317], [0.0, 0.028, 11.321], [-0.002, 4.233, 11.317], [-1.942, 5.808, 11.413], [-1.94, 10.028, 11.415], [-5.81, 10.03, 11.414], [1.938, 5.81, 11.413], [-1.948, 6.146, 13.374], [-1.936, 10.383, 13.376], [-5.801, 10.402, 13.367], [1.934, 6.151, 13.377], [-1.954, 7.917, 13.418], [-5.806, 7.937, 13.421], [1.954, 3.736, 13.388], [-1.952, 3.707, 13.405], [-3.882, 5.756, 13.387], [-3.87, 9.991, 13.388], [0.009, 1.579, 13.396], [-0.008, 5.766, 13.393], [-3.886, 4.259, 15.178], [-3.868, 8.515, 15.189], [0.038, 0.116, 15.204], [-0.015, 4.283, 15.194], [-1.956, 5.733, 15.281], [-1.939, 9.966, 15.281], [-5.798, 10.01, 15.282], [1.93, 5.751, 15.282], [-0.12, 8.042, 18.273], [1.851, 10.285, 17.092], [-1.918, 10.351, 17.094], [-0.028, 12.488, 18.264], [-3.58, 12.678, 18.297], [-5.702, 10.557, 17.047], [-4.013, 16.628, 18.328], [-5.842, 14.488, 17.104], [1.679, 7.62, 20.331], [-0.667, 5.921, 20.285], [0.318, 10.281, 20.086], [-2.003, 8.617, 20.381], [-1.851, 12.128, 20.436], [-4.218, 10.472, 20.104], [-3.249, 14.813, 20.311], [-5.625, 13.152, 20.166], [-0.465, 7.761, 22.758], [1.472, 9.868, 22.758], [-1.918, 10.395, 22.758], [0.02, 12.503, 22.758], [-3.371, 13.03, 22.758], [-5.308, 10.922, 22.758], [-4.824, 15.664, 22.758], [-6.761, 13.556, 22.758], [1.23, 7.498, 25.214], [-0.707, 5.39, 25.214], [-0.223, 10.132, 25.214], [-2.16, 8.024, 25.214], [-1.676, 12.766, 25.214], [-3.613, 10.659, 25.214], [-3.128, 15.4, 25.214], [-5.066, 13.293, 25.214]]}, "structure_relaxed_by_DFT": {"cell_angstrom": [[3.874, 4.215, 0.0], [-7.749, 8.43, 0.0], [0.0, 0.0, 30.714]], "elements": ["Ti", "Ti", "Ti", "Ti", "O", "O", "O", "O", "O", "O", "O", "O", "Pb", "Pb", "Pb", "Pb", "O", "O", "O", "O", "Ti", "Ti", "Ti", "Ti", "O", "O", "O", "O", "O", "O", "O", "O", "Pb", "Pb", "Pb", "Pb", "O", "O", "O", "O", "Ti", "Ti", "Ti", "Ti", "O", "O", "O", "O", "O", "O", "O", "O", "Pb", "Pb", "Pb", "Pb", "O", "O", "O", "O", "Li", "Li", "Li", "Li", "Li", "Li", "Li", "Li", "Li", "Li", "Li", "Li", "Li", "Li", "Li", "Li", "Li", "Li", "Li", "Li", "Li", "Li", "Li", "Li", "Li", "Li", "Li", "Li", "Li", "Li", "Li", "Li"], "positions_angstrom": [[-1.937, 6.157, 5.698], [-1.937, 10.372, 5.698], [-5.812, 10.372, 5.698], [1.937, 6.157, 5.698], [-1.938, 7.908, 5.649], [-5.812, 7.908, 5.649], [1.937, 3.693, 5.649], [-1.938, 3.693, 5.649], [-3.875, 5.837, 5.5], [-3.875, 10.052, 5.5], [-0.0, 1.622, 5.5], [-0.0, 5.837, 5.5], [0.0, 8.373, 7.38], [-3.874, 8.373, 7.38], [-3.874, 12.588, 7.38], [0.0, 4.158, 7.38], [-1.938, 5.849, 7.504], [-1.938, 10.064, 7.504], [-5.812, 10.064, 7.504], [1.937, 5.849, 7.504], [-1.937, 6.181, 9.474], [-1.937, 10.396, 9.474], [-5.812, 10.396, 9.474], [1.937, 6.181, 9.474], [-1.937, 7.945, 9.474], [-5.812, 7.945, 9.474], [1.937, 3.73, 9.474], [-1.937, 3.73, 9.474], [-3.874, 5.821, 9.474], [-3.874, 10.036, 9.474], [0.0, 1.606, 9.474], [0.0, 5.821, 9.474], [-3.878, 4.235, 11.334], [-3.872, 8.458, 11.338], [0.003, 0.032, 11.34], [-0.002, 4.239, 11.336], [-1.942, 5.82, 11.406], [-1.938, 10.039, 11.407], [-5.809, 10.044, 11.406], [1.937, 5.825, 11.406], [-1.949, 6.163, 13.358], [-1.938, 10.4, 13.361], [-5.801, 10.426, 13.35], [1.935, 6.171, 13.36], [-1.955, 7.942, 13.392], [-5.806, 7.962, 13.396], [1.953, 3.768, 13.362], [-1.946, 3.735, 13.378], [-3.884, 5.793, 13.351], [-3.871, 10.03, 13.347], [0.01, 1.616, 13.358], [-0.008, 5.809, 13.359], [-3.897, 4.263, 15.16], [-3.876, 8.518, 15.167], [0.041, 0.13, 15.188], [-0.02, 4.298, 15.182], [-1.959, 5.766, 15.261], [-1.94, 10.004, 15.264], [-5.792, 10.052, 15.26], [1.935, 5.79, 15.264], [-0.175, 7.954, 18.273], [1.818, 10.233, 17.067], [-1.917, 10.31, 17.076], [-0.028, 12.449, 18.256], [-3.505, 12.691, 18.305], [-5.676, 10.561, 17.016], [-4.008, 16.564, 18.325], [-5.834, 14.473, 17.074], [1.665, 7.606, 20.33], [-0.667, 5.881, 20.277], [0.316, 10.266, 20.031], [-2.007, 8.611, 20.374], [-1.826, 12.129, 20.464], [-4.194, 10.466, 20.048], [-3.23, 14.81, 20.328], [-5.618, 13.15, 20.133], [-0.464, 7.758, 22.739], [1.473, 9.865, 22.739], [-1.917, 10.392, 22.739], [0.02, 12.499, 22.739], [-3.37, 13.026, 22.739], [-5.308, 10.919, 22.739], [-4.823, 15.661, 22.739], [-6.76, 13.553, 22.739], [1.23, 7.494, 25.196], [-0.707, 5.387, 25.196], [-0.222, 10.128, 25.196], [-2.16, 8.021, 25.196], [-1.675, 12.763, 25.196], [-3.612, 10.655, 25.196], [-3.128, 15.397, 25.196], [-5.065, 13.29, 25.196]]}, "notes_on_the_results": {"warnings": ["The first layer's atoms have moved sideways against one another by 0.6 Å in rms, so that layer has turned or rearranged under the rest of the film, and the results are for that structure. In PET-MAD this placing takes 0.85 J/m² to part, against a median of 0.85 for all 16.", "By PET-MAD's energies of known phases, these two would react, by 0.65 eV an atom. This is their contact before any new phase has grown."]}, "run_times": ["search of a film's placings with PET-MAD (92 atoms): 220 s on 16 vCPUs (AMD EPYC).", "r²SCAN+rVV10 relaxation of a slab, 5 runs (32 to 92 atoms): 26 to 234 s each on 16 vCPUs (AMD EPYC, Intel Xeon).", "r²SCAN+rVV10 levels of a slab (92 atoms): 36 s on 16 vCPUs (Intel Xeon)."]}